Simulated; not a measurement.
{"formula": "Na4GeO4", "space_group": "P-1", "property": "relaxed structure and formation energy", "method": {"name": "r²SCAN", "program": "dft", "known_error": "On oxides and halides in our tests, it missed measured formation enthalpies by 0.07 eV per atom and volumes by 1% on average. Its competing phases and elements may have used one too. Put on one zero, their energies agreed within 0.13 meV per atom in nine of ten, but about one magnetic run in fifty ended in another state."}, "notes": ["A learned potential took the relaxation's first steps, and DFT finished it. No distortion of lower symmetry was looked for, except any that an order of spins or orbitals brings, so the crystal may be unstable against one.", "The hull is built from a list of measured and predicted phases of these elements, in the same method. Most of those were relaxed by a learned potential and then loosely by DFT, which in a few left the potential's cell as it was.", "A label such as Na1 counts that element's sites, in the structure's order.", "The formation energy is relative to bcc Na, diamond Ge and O₂ molecules.", "The gap in r²SCAN is typically 20 to 30% too narrow, by our tests."], "values": {"formation_energy_eV_per_atom": -1.874, "energy_above_hull_meV_per_atom": 0, "cohesive_energy_eV_per_atom": 4.05, "band_gap_eV": 3.58, "gap_is_direct": false, "least_direct_gap_eV": 3.66, "density_g_per_cm3": 3.14, "volume_Å3_per_atom": 13.43, "magnetic_order": "none", "dimensions_of_bonding": 3, "is_polar": false, "nearest_neighbours_Å": {"Ge–O": 1.75, "Na–O": 2.27}, "neighbours": {"Na1 and Na4": "5 O at 2.33 to 2.48 Å [distorted NaO₅ square pyramid]", "Na2": "4 O (1 at 2.32, 2 at 2.34 and 1 at 2.35 Å) [NaO₄, with angles of 94 to 123°; 1 more O at 3.09 Å]", "Na3": "4 O (1 at 2.27, 1 at 2.29 and 2 at 2.32 Å) [NaO₄, with angles of 89 to 124°]", "Ge": "4 O (1 at 1.75, 1 at 1.77 and 2 at 1.78 Å) [GeO₄ tetrahedron, angles 106 to 114°]", "O1, O2 and O3": "1 Ge at 1.77 to 1.78 Å and 5 Na at 2.32 to 2.48 Å", "O4": "1 Ge at 1.75 Å and 3 Na (1 at 2.27, 1 at 2.29 and 1 at 2.32 Å)"}, "shortest_distances_of_other_pairs_Å": {"Na–Ge": 2.93, "Na–Na": 2.93}, "lowest_mixture_of_other_formulas": [{"formula": "Na2GeO3", "space_group": "Cmc2_1", "share_of_atoms": 0.667, "formation_energy_eV_per_atom": -1.948, "structure_is_from": "the Materials Project"}, {"formula": "Na2O", "space_group": "Fm-3m", "share_of_atoms": 0.333, "formation_energy_eV_per_atom": -1.356, "structure_is_from": "the Materials Project"}], "energy_above_that_mixture_meV_per_atom": -123}, "structure": {"cell": {"a": 5.664, "b": 5.673, "c": 8.563, "alpha": 81.3, "beta": 71.41, "gamma": 68.08}, "sites": [["Na", "2i", 0.0197, 0.2661, 0.4353], ["Na", "2i", 0.1065, 0.7288, 0.1792], ["Na", "2i", 0.2593, 0.2432, 0.013], ["Na", "2i", 0.4483, 0.2399, 0.6038], ["Ge", "2i", 0.343, 0.721, 0.755], ["O", "2i", 0.1401, 0.5305, 0.8047], ["O", "2i", 0.2042, 0.9741, 0.6239], ["O", "2i", 0.3373, 0.4702, 0.3613], ["O", "2i", 0.3518, 0.846, 0.9273]], "relaxed_in": "r²SCAN", "before_relaxation": {"source": "a calculated one from the Materials Project", "space_group": "P-1", "cell": {"a": 5.658, "b": 5.664, "c": 8.546, "alpha": 81.35, "beta": 71.36, "gamma": 68.11}, "sites": [["Na", "2i", 0.0184, 0.2655, 0.4362], ["Na", "2i", 0.1077, 0.7271, 0.1802], ["Na", "2i", 0.2589, 0.2429, 0.0129], ["Na", "2i", 0.4474, 0.24, 0.6037], ["Ge", "2i", 0.3429, 0.7209, 0.7552], ["O", "2i", 0.1392, 0.53, 0.8046], ["O", "2i", 0.2035, 0.9751, 0.624], ["O", "2i", 0.3366, 0.4706, 0.3623], ["O", "2i", 0.352, 0.8453, 0.9286]]}}, "notes_on_the_results": {"notes": ["Through its 4 to 5 O, each Na shares edges with 2 to 7 Na and 0 to 2 Ge, and corners with 6 to 8 Na (Na–O–Na 80 to 166°) and 1 to 4 Ge. Through its 4 O, Ge shares edges with 3 Na, and corners with 12 Na.", "Learned potentials relaxed some other structures of this formula and put them higher, and DFT didn't calculate them. The nearest is in space group Cmcm, and is estimated to lie about 60 meV per atom higher.", "The relaxed crystal is itself among the listed phases, one from the Materials Project, and the Materials Project or the COD lists a sample in its space group.", "No moments survive from a start with parallel spins.", "The band gap is indirect, from a point near k = (0.52, 0.4, −0.18) to Γ. The least direct gap lies at Γ. Here k is in the reciprocal axes of the conventional cell."]}, "run_times": {"relaxation_and_ground_state": ["r²SCAN single point, 2 runs (18 atoms): 10 s (48 k-points, spin-polarised) and 11 s (168 k-points) on 16 vCPUs (AMD EPYC).", "r²SCAN relaxation (18 atoms, 48 k-points, 4 steps): 8 s on 16 vCPUs (AMD EPYC).", "r²SCAN single point with band energies, 2 runs (18 atoms, 48 k-points): 9 s (bands at 45 k-points) and 15 s (bands at 190 k-points) on 16 vCPUs (AMD EPYC).", "Together these used 14 vCPU-minutes."]}}